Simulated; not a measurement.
{"formula": "LiCo2O4", "space_group": "P2/m", "property": "Bader charges", "method": {"name": "r²SCAN+U (U = 2.3 eV on Co), with Bader's analysis of the density", "program": "our DFT code", "known_error": "In our tests on over 100 crystals, our DFT code's and VASP's mean charges of an element differed by 0.01 e in the median, and by about 0.3 e at most, in perchlorates, where our DFT code's match a calculation with all the electrons."}, "notes": ["Sites are numbered by element in the order of the structure's list, and are given only where an element's atoms differ by 0.05 e or more.", "A Bader charge is not an oxidation state: in a salt it's usually smaller, and in an alloy it also counts how the atoms share the space.", "Our own script averages the atoms' charges, and gives any maximum of the density on a bond between two like atoms of a non-metal or metalloid to those atoms.", "The remaining notes are on the crystal's structure and ground state.", "A real form can lie above another if it is made at high pressure or temperature. DFT can also misrank two forms, as r²SCAN puts rutile above anatase, and hcp Co above bcc.", "In our tests on oxides, the gap in r²SCAN with a U missed measured ones by 0.5 eV on average, and was about as often too wide as too narrow.", "r²SCAN+U can choose the wrong magnetic order, or give one to a crystal that really has none."], "values": {"mean_charges_e": {"Li": 0.91, "Co": 1.59, "O": -1.02}, "charges_of_unlike_sites_e": {"Co1": 1.65, "Co2": 1.53, "O1": -0.97, "O2": -1.08}, "mean_basin_volumes_Å3": {"Li": 3.0, "Co": 6.9, "O": 12.0}}, "structure": {"cell": {"a": 4.829, "b": 2.809, "c": 5.091, "beta": 109.9}, "sites": [["Li", "1a", 0, 0, 0], ["Co", "1f", 0, 0.5, 0.5], ["Co", "1g", 0.5, 0, 0.5], ["O", "2m", 0.2321, 0, 0.7015], ["O", "2n", 0.2515, 0.5, 0.2922]], "relaxed_in": "r²SCAN+U (U = 2.3 eV on Co)", "starting_structure": "a calculated one from the Materials Project"}, "ground_state": {"method": "r²SCAN+U", "program": "our DFT code", "energy_above_hull_meV_per_atom": 49, "magnetic_order": "antiferromagnetic"}, "notes_on_the_results": {"notes": ["The remaining notes are on the crystal's structure and ground state.", "Another structure of this formula, one from the Materials Project in space group I4_1/amd, lies 42 meV per atom below the crystal."]}, "run_times": {"this_property": ["Our DFT code, r²SCAN+U single point with Bader charges (14 atoms, 320 k-points, spin-polarised): 58 s on 16 vCPUs (AMD EPYC)."]}}